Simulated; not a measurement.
{"formula": "Rb2P3", "space_group": "Fmmm", "property": "lattice thermal conductivity", "of": {"temperature_K": 300}, "method": {"name": "the phonons' Boltzmann equation with three-phonon, four-phonon and isotope scattering, and wave-like tunnelling between branches, on forces from r²SCAN+rVV10", "program": "The DFT code, phono3py 4.13 and FourPhonon 1.3, with our own scripts for the force constants", "known_error": "In our tests near 300 K, some in PBEsol, crystals that were too anharmonic for this method or had imaginary modes came out at 0.3 to 4 times the measured value."}, "notes": ["An element's sites are numbered in the order in which the structure lists them.", "Wavevectors q are in the reciprocal axes of the conventional cell."], "caution": "Some of these results are doubtful; see the notes after them.", "structure": {"cell": {"a": 8.931, "b": 9.609, "c": 14.53}, "sites": [["Rb", "8f", 0.25, 0.25, 0.25], ["Rb", "8h", 0, 0.22, 0], ["P", "8i", 0, 0, 0.3508], ["P", "16n", 0.2083, 0, 0.4259]], "relaxed_in": "r²SCAN+rVV10", "starting_structure": "a measured one from the Crystallography Open Database"}, "values": {"conductivity_W_per_m_K": null}, "ground_state": {"method": "r²SCAN+rVV10", "program": "dft", "energy_above_hull_meV_per_atom": 0, "magnetic_order": "none"}, "notes_on_the_results": {"notes": ["The conductivity isn't settled, since at 300 K the calculated widths of its phonons are on average 20.9% of their frequencies, counting none as over 100%, and we trust this perturbation theory only up to 8%. Without four-phonon scattering, whose calculated rates are unsure once they are so high, the mean width would be 8.2%. The fitted force constants give no imaginary phonon.", "The solution itself came to 0.59 W/(m K), as a mean over directions. That and the figures below may be far off, and count as no values. In our tests, crystals that were too anharmonic mostly came out at 0.4 to 0.9 times their measured conductivities, but CuI at 4 times. The force constants were fitted to the forces in 128 randomly displaced supercells, with Born charges found by perturbation theory with r²SCAN.", "By direction, the solution came to 0.63 W/(m K) along a, 0.62 along b and 0.52 along c.", "The heat capacity is 1.21 MJ/(m³ K). In displacements as large as classical thermal motion's, the cubic forces are 21% of the harmonic ones. The strongest bonds set that figure, which says little of a loosely held atom. Over all the modes, most of which carry little heat, the phonons' widths are on average 20.9% of their frequencies, and would be 8.2% without four-phonon scattering. Four-phonon collisions make 24% of the scattering of those that carry the heat.", "Half of the heat is carried by phonons below 25 cm⁻¹, and nine tenths below 69, in a spectrum that reaches 519 and whose widest gap runs from 209 to 355. Half is carried by free paths of over 15 nm, in modes that hold 0.48% of the heat capacity. Half is carried by phonons that are faster than 1.7 km/s, and half by those that live longer than 8.6 ps. These medians follow whichever modes still carry the heat, so more scattering can raise them.", "By frequency, in steps of 10 cm⁻¹ from zero, the shares of the heat are 9, 31, 22, 16, 5, 3, 5, 3 and 2%, with 5% above 90. By branch, counted from the lowest at each wavevector, the first 6 carry 30, 29, 22, 2, 2 and 2%, and the other 24 together 13%.", "These are the 8 modes with the largest shares of the heat on this mesh of 980 wavevectors, each with its number of equivalent wavevectors, its frequency, speed and lifetime, and their joint share: branch 3 at q = (0, 1/7, 0), ×2, 18 cm⁻¹, 3.6 km/s, 37 ps, 5.4%; branch 3 at q = (0, 0, 1/5), ×2, 15 cm⁻¹, 3.2 km/s, 37 ps, 3.9%; branch 1 at q = (1/7, 0, 0), ×2, 9 cm⁻¹, 1.7 km/s, 110 ps, 3.8%; branch 1 at q = (0, 0, 1/5), ×2, 7 cm⁻¹, 1.6 km/s, 100 ps, 2.8%; branch 3 at q = (1/7, 0, 1/5), ×4, 22 cm⁻¹, 3.1 km/s, 14 ps, 2.7%; branch 3 at q = (1/7, 1/7, 0), ×4, 27 cm⁻¹, 3.5 km/s, 10 ps, 2.6%; branch 1 at q = (0, 1/7, 1/5), ×4, 13 cm⁻¹, 1.8 km/s, 38 ps, 2.5%; branch 2 at q = (0, 1/7, 0), ×2, 11 cm⁻¹, 2.2 km/s, 40 ps, 2.2%. The modes nearest Γ also stand for the longer waves that the mesh misses, so their shares, and those of the lowest frequencies, depend on the mesh. The four-phonon rates are sampled at random, so the lifetime and share of a mode that is scattered mostly that way can be far off.", "It would be 59% higher without four-phonon scattering, the same with one isotope of each element, and the same by relaxation times, which treat every collision as resisting the flow. The rise without four-phonon scattering is more than those collisions' share suggests, partly since it rests on modes with little other scattering, which are sampled coarsely. Tunnelling between modes gives 26% of it, or 0.15 W/(m K), which is left out of the shares of the heat above. Our own correction for the longest sound waves, which phono3py's mesh samples poorly, gives 12% of the conductivity. In grains of 100 nm, whose walls scatter every phonon, it is 0.48 W/(m K), or 81% as much. That includes 0.15 W/(m K) of tunnelling, which was calculated again with the walls' scattering added to the modes' widths. Of the heat in those grains, tunnelling aside, half is carried below 29 cm⁻¹ and nine tenths below 76, and the lowest three branches carry 76%. With tunnelling, the conductivity within such a grain is 0.53 W/(m K) along a, 0.49 along b and 0.43 along c. Tunnelling isn't calculated again for the mean values without four-phonon scattering and with one isotope of each element, but is held at 0.15 W/(m K).", "By the fitted force constants, the lowest optical mode at Γ is 43 cm⁻¹, moving the atoms mostly along b, with 83% of its kinetic energy on P (43% on P2 and 40% on P1) and 17% on Rb; and the lowest mode of the waves that double the cell, at the zone-boundary point q = (0, 0, 1), is 31 cm⁻¹, moving the atoms mostly along a, with 55% of its kinetic energy on Rb (48% on Rb2) and 45% on P (30% on P2 and 14% on P1). Under 40 cm⁻¹ the fit can be off by tens of cm⁻¹, and can hide a weak instability. A mode can be low because its atoms are heavy, so these shares needn't show which atom is held most loosely.", "At 300 K its phonons are strongly damped. Heat then also shifts their frequencies, which is left out, and can change the value by a third or more.", "A separate calculation of its harmonic spectrum, by frozen waves, found no imaginary mode at its own wavevectors.", "The remaining notes are on the crystal's structure and ground state.", "At its size, the gap in r²SCAN+rVV10 is typically 20 to 40% too narrow, by our tests, and can be under half the real one."]}, "run_times": {"this_property": ["Drawing of randomly displaced supercells: 2 s on 4 vCPUs (AMD EPYC).", "r²SCAN+rVV10 single point, 120 runs: from 6 s (40 atoms, 4 k-points) to 17 s (50 atoms, 12 k-points) on 16 vCPUs (AMD EPYC), summing to 19 min.", "r²SCAN+rVV10 single point, 12 runs (30 atoms, 6 k-points): 14 to 36 s each on 4 vCPUs, summing to 5.7 min.", "r²SCAN DFPT permittivity and Born charges with their ground state (10 atoms, 75 k-points, further k-points of its own for the field's response): 24 s on 16 vCPUs (AMD EPYC).", "phono3py and FourPhonon, phonon Boltzmann transport with three-phonon scattering and randomly sampled four-phonon processes, after a fit of force constants to given forces (10 atoms, 980 three-phonon q-points): 3.3 min on 16 vCPUs (Intel Xeon).", "Together these used 6.4 vCPU-hours."]}}